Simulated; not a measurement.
{"formula": "AgGaS2", "space_group": "I-42d", "property": "Pockels effect", "method": {"name": "r²SCAN perturbation theory for χ⁽²⁾, the Raman tensors, the Born charges and the vibrations at Γ, in a clamped cell at 0 K and at low optical frequency", "program": "The DFT code, with our own scripts for combining those by Veithen, Gonze and Ghosez's formula", "known_error": "In our tests on ten bulk crystals with gaps over 1.5 eV in r²SCAN, a main entry was typically 16% from the measured one and 0.6 to 1.3 times it, but three or four times off against films of AlN and GaN, and other entries were rougher."}, "notes": ["r is in Voigt's notation, with x, y and z along a, b and c. Symmetry gives the entries that aren't listed, and all change sign in the inverted crystal.", "Each largest value is over all polarisations of the light and directions of the field. The field's sense, which isn't given, is the one that makes r positive, and its parts' signs follow that.", "A field E changes the refractive index n by −n³rE/2.", "The remaining notes are on the crystal's structure and ground state.", "r²SCAN puts Cu's and Ag's filled d levels too high, so such a compound's gap is typically 0.6 to 1.1 eV too narrow, and can close."], "caution": "Some of these results are doubtful; see the notes after them.", "values": {"largest_r_pm_per_V": 3.41, "largest_n3r_pm_per_V": 53.2, "largest_n3r_over_the_permittivity_along_the_field_pm_per_V": 5.89, "of_the_largest_r": {"light_polarised": "at θ = 54° from z and φ = 45° from x", "field": "at θ = 56° from z and φ = 45° from x", "electrons_part_pm_per_V": 1.83, "ions_part_pm_per_V": 1.58, "clamped_permittivity_along_the_field": 9.03, "vibrations_that_give_most": [{"frequency_cm-1": 205, "part_pm_per_V": 0.61, "kinetic_energy": "80% on S and 13% on Ga"}, {"frequency_cm-1": 218, "part_pm_per_V": 0.51, "kinetic_energy": "85% on S and 13% on Ag"}, {"frequency_cm-1": 314, "part_pm_per_V": 0.26, "kinetic_energy": "60% on S and 40% on Ga"}]}, "r_pm_per_V": {"r41": -2.97, "r63": -2.91}, "electrons_parts_pm_per_V": {"r41": -1.61, "r63": -1.53}, "ions_parts_pm_per_V": {"r41": -1.36, "r63": -1.37}, "refractive_indices_for_light_polarised": {"across c": 2.52, "along c": 2.46}}, "measured": ["Measured: refractive index 2.52 (single crystal, at 694 nm, in the basal plane, 293 K).", "Measured: refractive index 2.3637 (at 2000 nm, along c).", "Measured: refractive index 2.5577 (single crystal, at 625 nm, in the basal plane, 293 K).", "Measured: refractive index 2.4 (single crystal, at 1060 nm, along c, 293 K).", "Measured: refractive index 2.4252 (at 1600 nm, in the basal plane).", "Measured: refractive index 2.4012 (tetragonal, along c, 293 K)."], "structure": {"cell": {"a": 5.756, "c": 10.392}, "sites": [["Ag", "4a", 0, 0, 0], ["Ga", "4b", 0, 0, 0.5], ["S", "8d", 0.2893, 0.25, 0.125]], "relaxed_in": "r²SCAN", "starting_structure": "a calculated one from the Materials Project"}, "ground_state": {"method": "r²SCAN", "program": "dft", "energy_above_hull_meV_per_atom": 0, "magnetic_order": "none"}, "notes_on_the_results": {"notes": ["The electrons' response keeps r²SCAN's own gap, which is about 1.6 eV on its k-mesh, though a mesh can miss the band edges. The cell is clamped, as above its acoustic resonances, so the part that a piezoelectric strain adds is left out.", "The product n³r is largest for about the same light and field as r.", "The ratio of n³r to the clamped permittivity along the field is largest for about the same light and field as r.", "The k-points, the basis and the real-space grids leave an error of up to about 12% of the largest entry of χ⁽²⁾ or of the Raman tensors. That is the program's own bound, whose part from the k-points was 2 to 25 times the true error in our tests.", "The remaining notes are on the crystal's structure and ground state.", "The crystal's relaxation began in space group Cc with 8 atoms in the primitive cell, and ended within 0.03 Å of the higher symmetry of space group I-42d."]}, "run_times": {"this_property": ["r²SCAN DFPT Raman tensors and χ⁽²⁾ with their ground state (8 atoms, 4×4×4 k-mesh, 6×6×6 k-mesh for the field's response in a reduced basis): 5.9 min on 16 vCPUs (AMD EPYC).", "r²SCAN DFPT Γ-point phonons, permittivity and Born charges with their ground state (8 atoms, 100 k-points, 8×8×8 k-mesh for the field's response in a reduced basis): 4.9 min on 16 vCPUs (AMD EPYC).", "Together these used 2.9 vCPU-hours."]}}